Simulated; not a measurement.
{"formula": "NbBe3", "space_group": "R-3m", "property": "Bader charges", "method": {"name": "r²SCAN, with Bader's analysis of the density", "program": "our DFT code", "known_error": "In our tests on over 100 crystals, our DFT code's and VASP's mean charges of an element differed by 0.01 e in the median, and by about 0.3 e at most, in perchlorates, where our DFT code's match a calculation with all the electrons."}, "notes": ["Sites are numbered by element in the order of the structure's list, and are given only where an element's atoms differ by 0.05 e or more.", "A Bader charge is not an oxidation state: in a salt it's usually smaller, and in an alloy it also counts how the atoms share the space.", "Our own script averages the atoms' charges, and gives any maximum of the density on a bond between two like atoms of a non-metal or metalloid to those atoms.", "Electrons between the atoms, as in an electride, count as an atom's unless the density has a maximum there."], "structure": {"cell": {"a": 4.562, "c": 21.001}, "sites": [["Nb", "3a", 0, 0, 0], ["Nb", "6c", 0, 0, 0.1399], ["Be", "3b", 0, 0, 0.5], ["Be", "6c", 0, 0, 0.3344], ["Be", "18h", 0.1639, 0.8361, 0.252]], "relaxed_in": "r²SCAN", "starting_structure": "a calculated one from the Materials Project"}, "values": {"mean_charges_e": {"Nb": 0.46, "Be": -0.15}, "charges_of_unlike_sites_e": {"Nb1": 0.64, "Nb2": 0.37, "Be1": 0.41, "Be2": -1.57, "Be3": 0.23}, "mean_basin_volumes_Å3": {"Nb": 16.0, "Be": 8.7}}, "ground_state": {"method": "r²SCAN", "program": "our DFT code", "energy_above_hull_meV_per_atom": 0, "magnetic_order": "none"}, "run_times": {"this_property": ["Our DFT code, r²SCAN single point with Bader charges (12 atoms, 864 k-points): 37 s on 4 vCPUs (AMD EPYC)."]}}